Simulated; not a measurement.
{"formula": "LaNiPdAl", "space_group": "P-3m1", "property": "Bader charges", "method": {"name": "r²SCAN, with Bader's analysis of the density", "program": "our DFT code", "known_error": "In our tests on over 100 crystals, our DFT code's and VASP's mean charges of an element differed by 0.01 e in the median, and by about 0.3 e at most, in perchlorates, where our DFT code's match a calculation with all the electrons."}, "notes": ["Sites are numbered by element in the order of the structure's list, and are given only where an element's atoms differ by 0.05 e or more.", "A Bader charge is not an oxidation state: in a salt it's usually smaller, and in an alloy it also counts how the atoms share the space.", "Our own script averages the atoms' charges, and gives any maximum of the density on a bond between two like atoms of a non-metal or metalloid to those atoms.", "Electrons between the atoms, as in an electride, count as an atom's unless the density has a maximum there."], "structure": {"cell": {"a": 4.297, "c": 9.858}, "sites": [["La", "2d", "1/3", "2/3", 0.2372], ["Ni", "2d", "1/3", "2/3", 0.9596], ["Pd", "2d", "1/3", "2/3", 0.5662], ["Al", "1a", 0, 0, 0], ["Al", "1b", 0, 0, 0.5]], "relaxed_in": "r²SCAN", "starting_structure": "a calculated one from the Open Quantum Materials Database"}, "values": {"mean_charges_e": {"La": 1.46, "Ni": -1.29, "Pd": -1.51, "Al": 1.35}, "charges_of_unlike_sites_e": {"Al1": 1.17, "Al2": 1.53}, "mean_basin_volumes_Å3": {"La": 22.8, "Ni": 19.8, "Pd": 25.0, "Al": 11.2}}, "ground_state": {"method": "r²SCAN", "program": "our DFT code", "energy_above_hull_meV_per_atom": 71, "magnetic_order": "none"}, "run_times": {"this_property": ["Our DFT code, r²SCAN single point with Bader charges (8 atoms, 576 k-points): 32 s on 4 vCPUs (AMD EPYC)."]}}